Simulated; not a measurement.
{"formula": "SrMgCo2F8", "space_group": "P2/m", "property": "surface energy and band edges", "of": {"face": "(0 1 1)", "terminations": ["MgF2, with F at 0.79 Å beneath it as cut", "F, with Co at 0.26 Å beneath it as cut"]}, "method": {"name": "r²SCAN+U (U = 2.3 eV on Co) on a slab", "program": "dft"}, "notes": ["The cut breaks 7.5 Co–F (2.00 to 2.14 Å), 5.0 Mg–F (1.98 to 2.09 Å) and 2.5 Sr–F (2.37 Å) bonds per nm², for the two new faces together.", "The slab's two sides differ, so its energy and stress are their means, and any pair of numbers is in the order of the terminations.", "The slab is bare and stoichiometric. A learned potential (PET-OMat) chose its cut and starting positions, from which r²SCAN+U relaxed it, with its middle held.", "The remaining notes are on the crystal's structure and ground state.", "In our tests on five chlorides and bromides, the gap in r²SCAN with a U was up to 1.5 eV too narrow. We have tested no fluoride, whose gap may be several eV too narrow.", "r²SCAN+U can choose the wrong magnetic order, or give one to a crystal that really has none."], "caution": "Some of these results are doubtful; see the notes after them.", "structure": {"cell": {"a": 4.799, "b": 6.686, "c": 4.887, "beta": 92.13}, "sites": [["Sr", "1a", 0, 0, 0], ["Mg", "1b", 0, 0.5, 0], ["Co", "2l", 0.5, 0.2657, 0.5], ["F", "2m", 0.3681, 0, 0.7], ["F", "2n", 0.3136, 0.5, 0.714], ["F", "4o", 0.1864, 0.2878, 0.2207]], "relaxed_in": "r²SCAN+U (U = 2.3 eV on Co)", "starting_structure": "a calculated one from the Alexandria database", "slab": {"atoms": 120, "thickness_A": 19.7, "surface_cell": {"a": 9.48, "b": 9.66, "gamma": 119.8}}}, "values": {"mean_surface_energy_J_per_m2": null, "ionisation_energy_eV": null, "electron_affinity_eV": null}, "ground_state": {"method": "r²SCAN+U", "program": "dft", "energy_above_hull_meV_per_atom": 79, "magnetic_order": "antiferromagnetic"}, "notes_on_the_results": {"notes": ["More than 3.5 Å below the face, neighbouring atoms move 0.6 Å against each other as the slab relaxes, so it may no longer be a piece of this crystal. So its figures are unreliable, and none is given as a value.", "In the slab's middle, the orbitals that have a U started from the crystal's own filling. Near its faces they went on from a thinner slab's, which had started from that too. The free atoms were slightly shaken. Some or all of the outer Co ions ended in another filling than the crystal's. The outer ions' other fillings weren't searched, and one may lie lower."], "on_the_method": {"known_error": "None applies, since it gives no value."}}, "run_times": {"this_property": ["The learned potential PET-OMat, first guess at the structure, which DFT may not use (24 atoms): 11 s on 4 vCPUs (AMD EPYC).", "The learned potential PET-OMat, screening and relaxations of candidate slabs, 4 runs: from 2.3 min (at most 96 atoms, 1 face) to 9.8 min (at most 96 atoms, 11 faces) on 16 vCPUs (AMD EPYC), summing to 21 min.", "r²SCAN+U relaxation in a fixed cell, 13 runs (spin-polarised): from 45 s (24 atoms, 63 k-points, 5 steps) to 10 min (96 atoms, 4 k-points, cell with vacuum, 25 steps) on 16 vCPUs, summing to 51 min.", "r²SCAN+U single point, 16 runs (spin-polarised): from 9 s (24 atoms, 63 k-points) to 8.3 min (120 atoms, 9 k-points, cell with vacuum) on 16 vCPUs, summing to 46 min.", "r²SCAN+U single point with band energies, 4 runs (9 k-points, spin-polarised, cell with vacuum): from 7.7 min (144 atoms, bands at 17 k-points) to 12 min (120 atoms, bands at 14 k-points) on 16 vCPUs, summing to 41 min.", "r²SCAN+U single point with band energies, 2 runs (24 atoms, bands at 1 k-point, spin-polarised): 41 s (16 k-points) and 50 s (30 k-points) on 4 vCPUs (Intel Xeon).", "HSE06 single point (24 atoms, 16 k-points, spin-polarised): 37 s on 16 vCPUs (AMD EPYC).", "HSE06 single point, 2 runs (72 atoms, 4 k-points, spin-polarised, cell with vacuum): 4.3 to 7.6 h each on 32 vCPUs (Intel Xeon).", "Together these used 422 vCPU-hours.", "These runs were for 5 cuts of its faces together."]}}